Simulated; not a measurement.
{"stack_from_the_bottom_up": "NiAl(110) | C54 TiSi2(001)", "subject": "The electrical resistance and the adhesion of a clean, sharp join of two conductors, as at the floor of a via in a chip's wiring.", "series": ["Sharp joins with NiAl(110) (what changes is the other conductor, and with it the match of the lattices)", "Sharp joins with C54 TiSi2(001) (what changes is the other conductor, and with it the match of the lattices)"], "method": {"structure": "Plane-wave PAW r²SCAN in our DFT code, at 0 K, with a smooth cutoff centred on 480 eV and no spin–orbit coupling. The slab has 155 atoms and 96 Å², with vacuum beyond it and a dipole correction. Its crystals share one plane lattice, at which each bulk was relaxed along the normal. Each lead's outer planes keep that bulk's spacing, and the upper ones move as one block. The rest was relaxed with 8 k-points in the plane and 0.2 eV of Gaussian smearing, without spin.", "search": "The learned potentials PET-MAD-XS and PET-MAD proposed forms, in 360 relaxations and short anneals. Those varied each crystal's translation and twin, and the number of each lead's atoms at its face (by whole formula units), which come from or go to its bulk. 2 of 2 independent searches ended within 0.01 J/m² of PET-MAD's lowest. r²SCAN relaxed 8 forms, and the lowest that kept both leads' crystals whole is given. The faces, their terminations and orientation, and the repeat were chosen, and not searched. The interfaces were kept sharp, so mixing and reaction weren't tried.", "resistance": "Landauer transmission at zero bias between two semi-infinite perfect crystals, from plane-wave PAW DFT in our DFT code, in r²SCAN, PBEsol and LAK (the meta-GGA of Lebeda, Aschebrock and Kümmel), all on one structure. The junction's potential comes from a slab of 325 atoms, with about 15 Å or more of each crystal, k-points that span 38 Å or more, a Gaussian smearing of 0.1 eV and no search for lower electronic states. Each crystal's potential comes from a bulk run of its own. The plane waves fade out smoothly around 480 eV in r²SCAN, 360 eV in PBEsol and 570 eV in LAK. The conductance per area, G, is averaged over the electrons' energies at 300 K, with the atoms at rest, and is summed over 50 inequivalent k-points in r²SCAN, on a fixed mesh of 12×8. With G₁ and G₂ the perfect crystals' ballistic conductances, the specific resistance is 1/G − (1/G₁ + 1/G₂)/2, a formula that takes the arriving electrons' directions to be randomised. 1 fΩ m² is 10⁻¹⁵ Ω m².", "adhesion": "The work of adhesion parts two materials. A bare lead is left with a perfect, pure face, for which any atoms come from or go to its bulk. Each half keeps the stack's plane lattice, and was shaken and relaxed by r²SCAN, with no search for reconstructions. The energies are single points with 20 k-points and 0.15 eV of smearing, extrapolated to none, each with a search for lower electronic states, which tries other magnetic orders in r²SCAN only. PBEsol and RPBE use r²SCAN's structures, scaled evenly to their own mean volume of the two leads."}, "checks_and_errors": {"resistance": "This method missed its lab check. On sharp joins of 27 pairs of elemental metals, the main method differed from the resistances measured in cold, mostly sputtered multilayers by a factor of 1.8 on average, with 16 too high, and several off by over threefold. A magnet counted by a quarter of the sum of its two spins' resistances. Without the 4 pairs that mix most in those samples the mean factor was 1.6. Where two pairs' measurements differ by over 75%, it ordered them rightly 83% of the time. Through a layer of h-BN it was many orders of magnitude under the one measurement, whose transferred sheet may not have been in clean contact. We found no usable measurement for a conducting liner, a residue or a compound's join. As a second code, SIESTA with TBtrans repeated 88 of our smaller junctions in PBEsol, on the same structures and by the same formula. Of those, 53 had a liner or residue, and 81 were drawn at random. It gave no result on 2 more. It hadn't finished 2 more. Our DFT code's whole resistance differed from SIESTA's by a median 1.9%, and by at most 17%.", "adhesion": "Works of adhesion missed our lab check, on 12 similar pairs, nearly all with Cu. Clean cells at 0 K differed from the measurements, most of which were made hot, by 99% of their size on average (10 too high).", "our_tests_of_these_stacks": "In 12 stacks, longer leads with refined k-points moved the resistance by under 4%, but by 9% through graphene. In eight, denser k-points moved the work by under 1%. Relaxing 4 Å more of each lead moved the work by up to 3%, and the resistance by up to 4% in six joins and by 5, 9 and 21% through three crystalline films. In 12 joins drawn at random, a search of twice the effort from another seed found a form over 0.01 J/m² lower once, by 0.02 J/m². Another orientation can change both values far more. ", "limits": "A real join is often rough, mixed or contaminated. A small repeat has no widely spaced misfit dislocations, and fixes the crystals' orientation and strain."}, "layers_in_r²SCAN": {"lower NiAl": {"crystal": "CsCl type", "surface_cells": 8, "principal_strains_in_the_plane_percent": [1.9, 1.0], "strain_along_the_normal_percent": -1.1}, "upper TiSi2": {"crystal": "C54", "axes_of_its_indices_A": [4.8, 8.2, 8.5], "surface_cells": 5, "principal_strains_in_the_plane_percent": [-1.0, -1.9], "strain_along_the_normal_percent": 0.3, "least_angle_between_its_closest_rows_and_those_of_the_crystal_below_deg": 24}, "atoms_added_to_the_lower_and_the_upper_lead's_perfect_face": [0, 0]}, "resistance": {"by_method": {"r²SCAN": {"specific_resistance_fOhm_m2": 2.71, "conductance_per_fOhm_m2": 0.2428, "perfect_crystal's_ballistic_conductance_per_fOhm_m2": {"lower NiAl": 1.01, "upper TiSi2": 0.546}, "percent_of_channels_reflected": {"lower NiAl": 76.0, "upper TiSi2": 55.6}, "percent_that_must_reflect_for_want_of_a_channel_at_the_same_wavevector_of_this_cell": {"lower NiAl": 46.0, "upper TiSi2": 0.0}, "change_in_the_resistance_on_every_other_k_point_percent": -2.7}, "PBEsol": {"specific_resistance_fOhm_m2": 2.68, "conductance_per_fOhm_m2": 0.2444, "perfect_crystal's_ballistic_conductance_per_fOhm_m2": {"lower NiAl": 1.02, "upper TiSi2": 0.545}, "percent_of_channels_reflected": {"lower NiAl": 75.9, "upper TiSi2": 55.2}, "percent_that_must_reflect_for_want_of_a_channel_at_the_same_wavevector_of_this_cell": {"lower NiAl": 46.0, "upper TiSi2": 0.0}, "change_in_the_resistance_on_every_other_k_point_percent": -2.8}, "LAK": {"specific_resistance_fOhm_m2": 2.72, "conductance_per_fOhm_m2": 0.2427, "perfect_crystal's_ballistic_conductance_per_fOhm_m2": {"lower NiAl": 1.01, "upper TiSi2": 0.549}, "percent_of_channels_reflected": {"lower NiAl": 76.0, "upper TiSi2": 55.8}, "percent_that_must_reflect_for_want_of_a_channel_at_the_same_wavevector_of_this_cell": {"lower NiAl": 46.0, "upper TiSi2": 0.0}, "change_in_the_resistance_on_every_other_k_point_percent": -2.6}}, "range_across_methods_as_percent_of_their_mean": 1.3, "what_it_adds_to_a_via_of_10_by_10_nm_in_r²SCAN_ohm": 27.1, "specific_resistance_if_the_join_scattered_every_electron_at_random_from_r²SCAN's_leads_fOhm_m2": 1.41}, "adhesion": {"lower NiAl | upper TiSi2": {"work_of_adhesion_J_m2": {"r²SCAN": 2.72, "PBEsol": 2.92, "RPBE": 2.25}, "work_functions_of_the_parted_faces_in_r²SCAN_eV": {"lower half": 4.84, "upper half": 3.74}}}, "other_low_forms": [{"r²SCAN_energy_over_the_given_form_J_m2": 0.035, "r²SCAN_specific_resistance_fOhm_m2": 2.29}], "with_copper_for_comparison": {"Cu(111) | NiAl(110)": {"specific_resistance_fOhm_m2": {"r²SCAN": 0.364, "PBEsol": 0.358, "LAK": 0.374}, "work_of_adhesion_J_m2": {"r²SCAN": 2.78, "PBEsol": 2.93, "RPBE": 2.12}}, "Cu(111) | C54 TiSi2(001)": {"specific_resistance_fOhm_m2": {"r²SCAN": 1.87, "PBEsol": 1.87, "LAK": 1.88}, "work_of_adhesion_J_m2": {"r²SCAN": 2.52, "PBEsol": 2.77, "RPBE": 1.93}}}, "bonds_and_charges_in_r²SCAN": {"lower NiAl | upper TiSi2": {"spacing_of_the_two_first_layers_A": 2.16, "their_ranges_of_heights_A": [0.72, 0.16], "pairs_of_the_two_materials": {"Al-Si": {"shortest_A": 2.47, "within_2.78_A": {"per_nm2": 12.6, "mean_A": 2.6}}, "Al-Ti": {"shortest_A": 2.88, "within_3.19_A": {"per_nm2": 8.4, "mean_A": 3.0}}, "Ni-Si": {"shortest_A": 2.3, "within_2.89_A": {"per_nm2": 10.5, "mean_A": 2.32}}, "Ni-Ti": {"shortest_A": 2.42, "within_3.3_A": {"per_nm2": 11.5, "mean_A": 2.73}}}, "atoms_at_the_interface": {"lower NiAl": {"Al": {"atoms": 8, "mean_bader_charge_e": 1.75}, "Ni": {"atoms": 8, "mean_bader_charge_e": -1.59}}, "upper TiSi2": {"Ti": {"atoms": 5, "mean_bader_charge_e": 1.29}, "Si": {"atoms": 10, "mean_bader_charge_e": -0.72}}}}, "the leads' deeper relaxed planes": {"lower NiAl": {"Al": {"atoms": 16, "mean_bader_charge_e": 1.87}, "Ni": {"atoms": 16, "mean_bader_charge_e": -1.91}}, "upper TiSi2": {"Ti": {"atoms": 10, "mean_bader_charge_e": 1.23}, "Si": {"atoms": 20, "mean_bader_charge_e": -0.6}}}, "net_bader_charge_e_per_nm2": {"lower NiAl": 0.6, "upper TiSi2": -0.6}}, "structure": {"about": "The relaxed slab. Its first 32 atoms and its next 30 are perfect crystal, which the lower and the upper lead continue.", "cell_A": [[8.1824, 0.0, 0.0], [-4.1219, 11.6743, 0.0], [0.0, 0.0, 33.0]], "atoms_A": [["Al", -2.072, 10.215, 8.504], ["Al", 2.019, 10.215, 8.504], ["Al", -2.065, 7.296, 8.504], ["Al", 2.026, 7.296, 8.504], ["Al", 6.125, 4.378, 8.504], ["Al", 2.034, 4.378, 8.504], ["Al", 6.133, 1.459, 8.504], ["Al", 2.042, 1.459, 8.504], ["Ni", 0.0, 0.0, 8.504], ["Ni", 4.091, 0.0, 8.504], ["Ni", 4.068, 8.756, 8.504], ["Ni", -0.023, 8.756, 8.504], ["Ni", 4.076, 5.837, 8.504], ["Ni", -0.015, 5.837, 8.504], ["Ni", 4.084, 2.919, 8.504], ["Ni", -0.008, 2.919, 8.504], ["Al", 4.064, 10.215, 6.5], ["Al", -0.027, 10.215, 6.5], ["Al", 4.072, 7.296, 6.5], ["Al", -0.019, 7.296, 6.5], ["Al", 4.08, 4.378, 6.5], ["Al", -0.012, 4.378, 6.5], ["Al", 4.087, 1.459, 6.5], ["Al", -0.004, 1.459, 6.5], ["Ni", 6.137, 0.0, 6.5], ["Ni", 2.046, 0.0, 6.5], ["Ni", 2.023, 8.756, 6.5], ["Ni", -2.069, 8.756, 6.5], ["Ni", 2.03, 5.837, 6.5], ["Ni", -2.061, 5.837, 6.5], ["Ni", 2.038, 2.919, 6.5], ["Ni", 6.129, 2.919, 6.5], ["Ti", 6.131, 2.336, 23.177], ["Ti", 2.034, 4.671, 23.177], ["Ti", -2.064, 7.006, 23.177], ["Ti", 2.021, 9.341, 23.177], ["Ti", 2.046, 0.001, 23.177], ["Si", 7.52, 0.031, 23.173], ["Si", 3.422, 2.366, 23.173], ["Si", -0.675, 4.7, 23.173], ["Si", 3.41, 7.035, 23.173], ["Si", -0.687, 9.37, 23.173], ["Si", 0.657, 2.307, 23.173], ["Si", 4.742, 4.642, 23.173], ["Si", 0.645, 6.977, 23.173], ["Si", 4.73, 9.312, 23.173], ["Si", 0.632, 11.646, 23.173], ["Ti", 6.137, 0.001, 25.307], ["Ti", 2.04, 2.336, 25.307], ["Ti", 6.125, 4.671, 25.307], ["Ti", 2.027, 7.006, 25.307], ["Ti", -2.07, 9.341, 25.307], ["Si", -3.459, 11.646, 25.311], ["Si", 4.748, 2.307, 25.311], ["Si", 0.651, 4.642, 25.311], ["Si", 4.736, 6.977, 25.311], ["Si", 0.638, 9.312, 25.311], ["Si", -0.669, 2.366, 25.311], ["Si", 3.416, 4.7, 25.311], ["Si", -0.681, 7.035, 25.311], ["Si", 3.404, 9.37, 25.311], ["Si", 3.429, 0.031, 25.311], ["Al", 4.096, 10.295, 14.466], ["Al", -0.072, 10.284, 14.456], ["Al", 3.836, 7.407, 14.527], ["Al", 0.239, 7.35, 14.534], ["Al", 4.313, 4.266, 14.527], ["Al", -0.267, 4.322, 14.534], ["Al", 4.056, 1.38, 14.466], ["Al", 0.041, 1.391, 14.456], ["Ni", 6.137, 0.0, 14.204], ["Ni", 2.046, 0.001, 14.861], ["Ni", 2.015, 9.149, 14.927], ["Ni", -2.089, 8.891, 14.271], ["Ni", 2.017, 5.196, 14.923], ["Ni", -2.047, 6.479, 14.922], ["Ni", 2.058, 2.783, 14.27], ["Ni", 6.136, 2.527, 14.926], ["Al", 2.015, 10.105, 12.491], ["Al", -2.071, 10.299, 12.455], ["Al", 2.032, 7.278, 12.518], ["Al", -2.067, 7.241, 12.548], ["Al", 2.036, 4.433, 12.548], ["Al", 6.12, 4.396, 12.519], ["Al", 2.04, 1.375, 12.455], ["Al", 6.136, 1.57, 12.49], ["Ni", 4.154, 0.0, 12.402], ["Ni", 8.12, 0.0, 12.402], ["Ni", -0.043, 8.704, 12.499], ["Ni", 4.087, 8.721, 12.462], ["Ni", -0.016, 5.837, 12.554], ["Ni", 4.076, 5.837, 12.615], ["Ni", 0.012, 2.97, 12.498], ["Ni", 4.064, 2.953, 12.462], ["Al", -0.025, 10.187, 10.483], ["Al", 4.063, 10.195, 10.478], ["Al", -0.014, 7.279, 10.505], ["Al", 4.068, 7.267, 10.508], ["Al", -0.017, 4.396, 10.505], ["Al", 4.084, 4.407, 10.508], ["Al", -0.006, 1.487, 10.483], ["Al", 4.088, 1.479, 10.478], ["Ni", 2.046, 0.0, 10.481], ["Ni", 6.137, 0.0, 10.515], ["Ni", -2.07, 8.719, 10.519], ["Ni", 2.027, 8.732, 10.505], ["Ni", -2.057, 5.856, 10.507], ["Ni", 2.027, 5.818, 10.506], ["Ni", 6.125, 2.943, 10.505], ["Ni", 2.039, 2.955, 10.519], ["Ti", 2.05, 2.328, 16.653], ["Ti", 6.115, 4.626, 16.769], ["Ti", 2.037, 7.051, 16.769], ["Ti", -2.081, 9.35, 16.654], ["Ti", 6.137, 0.001, 16.623], ["Si", 4.761, 2.333, 16.766], ["Si", 0.702, 4.698, 16.78], ["Si", 4.753, 6.907, 16.773], ["Si", 0.592, 9.235, 16.746], ["Si", -3.449, 11.631, 16.741], ["Si", 3.4, 4.771, 16.773], ["Si", -0.732, 6.98, 16.78], ["Si", 3.391, 9.344, 16.766], ["Si", 3.418, 0.046, 16.741], ["Si", -0.623, 2.442, 16.746], ["Ti", 4.077, 3.501, 18.889], ["Ti", -0.015, 5.839, 18.915], ["Ti", 4.075, 8.176, 18.889], ["Ti", -0.029, 10.515, 18.876], ["Ti", -0.002, 1.163, 18.876], ["Si", 5.494, 1.192, 18.854], ["Si", 1.389, 3.535, 18.868], ["Si", 5.472, 5.856, 18.915], ["Si", 1.369, 8.219, 18.902], ["Si", -2.716, 10.542, 18.864], ["Si", 6.783, 3.458, 18.902], ["Si", 2.68, 5.821, 18.915], ["Si", -1.419, 8.142, 18.868], ["Si", 2.657, 10.485, 18.854], ["Si", 2.686, 1.135, 18.864], ["Ti", 4.09, 1.168, 21.008], ["Ti", -0.005, 3.501, 21.021], ["Ti", 4.076, 5.839, 21.032], ["Ti", -0.025, 8.176, 21.021], ["Ti", 4.062, 10.509, 21.008], ["Si", 6.793, 1.132, 21.018], ["Si", 2.695, 3.467, 21.022], ["Si", -1.402, 5.806, 21.035], ["Si", 2.684, 8.142, 21.027], ["Si", -1.414, 10.473, 21.016], ["Si", 5.468, 3.535, 21.027], ["Si", 1.371, 5.872, 21.035], ["Si", -2.725, 8.21, 21.022], ["Si", 1.359, 10.545, 21.018], ["Si", 1.384, 1.204, 21.016]]}, "run_times": ["r²SCAN relaxation of a bulk crystal, in our DFT code (2 atoms): 6 s on 8 vCPUs (AMD EPYC).", "r²SCAN relaxation of a bulk crystal, in our DFT code (6 atoms): 16 s on 16 vCPUs (AMD EPYC).", "r²SCAN relaxation of the bulk crystals on their common plane lattice, in our DFT code (6 atoms): 66 s on 16 vCPUs (AMD EPYC).", "search for the stack's forms with the learned potentials PET-MAD-XS and PET-MAD, 2 runs (155 atoms): 617 to 1,095 s each on 16 vCPUs (AMD EPYC, Intel Xeon).", "r²SCAN relaxation of the stack, in our DFT code, 8 runs (152 to 157 atoms): 178 to 1,141 s each on 32 vCPUs (AMD EPYC, AMD EPYC 9755, Intel Xeon).", "r²SCAN single point of a strained bulk crystal, in our DFT code, 2 runs (2 to 6 atoms): 59 to 105 s each on 16 vCPUs (AMD EPYC).", "r²SCAN single point, in our DFT code, 2 runs (155 atoms): 67 to 88 s each on one H100.", "r²SCAN relaxation of one of the parted halves, in our DFT code, 2 runs (75 to 80 atoms): 78 to 129 s each on 16 vCPUs (AMD EPYC, Intel Xeon).", "r²SCAN single point, in our DFT code, 2 runs (75 to 80 atoms): 560 to 775 s each on 16 vCPUs (AMD EPYC).", "PBEsol relaxation of a bulk crystal, in our DFT code (2 atoms): 8 s on 8 vCPUs (AMD EPYC).", "PBEsol relaxation of a bulk crystal, in our DFT code (6 atoms): 81 s on 16 vCPUs (Intel Xeon).", "PBEsol single point, in our DFT code, 2 runs (75 to 80 atoms): 288 to 656 s each on 16 vCPUs (AMD EPYC, Intel Xeon).", "RPBE relaxation of a bulk crystal, in our DFT code (2 atoms): 11 s on 8 vCPUs (AMD EPYC).", "RPBE relaxation of a bulk crystal, in our DFT code (6 atoms): 49 s on 16 vCPUs (Intel Xeon).", "RPBE single point, in our DFT code, 2 runs (75 to 80 atoms): 285 to 757 s each on 16 vCPUs (AMD EPYC, Intel Xeon).", "PBEsol single point, in our DFT code (155 atoms): 34 s on one H100.", "RPBE single point, in our DFT code (155 atoms): 33 s on one H100.", "r²SCAN transmission in our DFT code, 2 runs (325 atoms): 155 to 162 s each on one H100.", "PBEsol transmission in our DFT code (325 atoms): 111 s on one H100.", "LAK transmission in our DFT code (325 atoms): 234 s on one H100."]}